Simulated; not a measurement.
{"formula": "La6Pd5Pt", "space_group": "Immm", "property": "electric field gradients and quadrupole couplings", "method": {"name": "r²SCAN", "program": "dft", "known_error": "In our tests on 74 crystals, 83 quadrupole couplings of various elements lay typically 10% from the measured ones, and within 25% four times in five, though small ones can be far off."}, "notes": ["Spin–orbit coupling is left out, which can move the gradients at and beside Pt. In our tests it moved some heavy elements' by next to nothing, and Bi's in Bi₂Se₃ by over half."], "caution": "Some of these results are doubtful; see the notes after them.", "structure": {"cell": {"a": 5.177, "b": 7.334, "c": 15.588}, "sites": [["La", "4g", 0, 0.2546, 0], ["La", "8l", 0, 0.2476, 0.3353], ["Pd", "2b", 0, 0.5, 0.5], ["Pd", "4i", 0, 0, 0.1651], ["Pd", "4j", 0.5, 0, 0.3259], ["Pt", "2c", 0.5, 0.5, 0]], "relaxed_in": "r²SCAN", "starting_structure": "a calculated one from the Alexandria database"}, "values": {"sites": null}, "ground_state": {"method": "r²SCAN", "program": "dft", "energy_above_hull_meV_per_atom": 83, "magnetic_order": "none"}, "notes_on_the_results": {"notes": ["The gradients are for atoms at rest. Vzz is the tensor's principal value of largest size, in 10²¹ V/m², and η its asymmetry. A site's number counts its element's sites in the structure's order. None is given as a value, since a gradient at Pt didn't settle.", "The gradient at Pt didn't settle, since its Vzz of about −1.04 changes by 0.34 on a coarser mesh of k-points.", "Vzz at other sites: La1 +1.79, La2 −1.38, Pd1 +0.70 (with η = 0.93, so of unsure sign), Pd2 −0.38, Pd3 −0.54. Vzz at Pd2 is unsure, since it changes much with the k-points.", "At another element's site that isn't called unsure, a coarser mesh of k-points may change the gradient by up to a quarter, or by 0.04 × 10²¹ V/m² where it is small."]}, "run_times": {"this_property": ["r²SCAN single point with electric field gradients, 2 runs (12 atoms, 800 eV cutoff): 46 s (320 k-points) and 99 s (576 k-points) on 16 vCPUs (Intel Xeon)."]}}